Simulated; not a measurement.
{"formula": "Ba2CaPd", "space_group": "Pnna", "property": "orbital make-up of the electronic states", "method": {"name": "r²SCAN, with Löwdin's projections of the states", "program": "our DFT code", "known_error": "In our tests on 61 crystals, our DFT code and VASP agreed within 0.05 eV on a centre and 1 point on a share nine times in ten, but another choice of orbitals often changes a share by 10 to 60% of itself, and typically moves a centre by 0.1 eV, or by 0.3 for an early metal's d and 0.7 for a metal's p."}, "notes": ["Our DFT code projects the states on free atoms' orbitals, made orthogonal by Löwdin's method, and our own script averages over energy, so counts and shares are approximate.", "A shell's centre is the mean energy of the middle 80% of its filled states, over all its element's atoms, and its marks are the means around their 10% and 90% points. Its count includes its share of the bonds, so a formally empty shell has one too.", "Energies are from the Fermi level, and states are counted down to −12 eV, or −17 for Ba 5p. A shell may have gaps between its marks, so its centre is a mean and needn't be a level. Weight in a distant band can pull a mark far out, and the centre too.", "Densities of states are of both spins, and are converged to about 5%, except beside narrow peaks and in dips. Those at the Fermi level are averaged over about 0.1 eV, so beside a steep edge they take in its tail.", "The rest of the states lies in shells that aren't named, such as most elements' outer s, or in no orbital, as between the atoms. Most metals' empty p shells aren't projected on, so their neighbours' counts and shares take in part of that weight.", "The empty d shells of Ba and Ca are projected on for the shares, and not for the counts.", "The d shells of Ba and Ca are wide enough to take in part of the neighbours' states, so their weight at the Fermi level can be too high.", "These states are calculated without spin–orbit coupling, which would split Ba 5p."], "values": {"filled_shells": {"Ba 5p": {"electrons_per_atom": 6.0, "centre_eV": -14.46, "lower_mark_eV": -14.6, "upper_mark_eV": -14.3}, "Pd 4d": {"electrons_per_atom": 9.7, "centre_eV": -3.12, "lower_mark_eV": -3.3, "upper_mark_eV": -3.0}}, "states_at_the_fermi_level_per_eV_per_atom": 0.43, "mean_states_per_eV_per_atom_in_ranges_from_the_fermi_level": {"−1.5 to 0 eV": 0.64, "−0.3 to 0 eV": 0.52, "0 to 0.3 eV": 0.77, "0 to 1.5 eV": 1.35}, "shares_at_the_fermi_level_percent": {"Ba 5d": 58, "Ca 3d": 11, "Pd 4d": 1, "the rest": 30}, "states_at_the_fermi_level_per_eV_per_atom_of_its_element": {"Ba 5d": 0.5, "Ca 3d": 0.19, "Pd 4d": 0.022}}, "structure": {"cell": {"a": 7.818, "b": 7.235, "c": 12.933}, "sites": [["Ba", "8e", 0.0816, 0.2356, 0.0832], ["Ca", "4d", 0.6108, 0.25, 0.25], ["Pd", "4c", 0.25, 0, 0.9029]], "relaxed_in": "r²SCAN", "starting_structure": "a calculated one from the Alexandria database"}, "ground_state": {"method": "r²SCAN", "program": "our DFT code", "energy_above_hull_meV_per_atom": 23, "magnetic_order": "none"}, "notes_on_the_results": {"notes": ["Within 1.5 eV of the Fermi level the density of states, per eV and atom and averaged over about 0.1 eV, is highest (1.77) at +1.10 eV. Within 1.5 eV of the Fermi level it is lowest (0.40) at −0.05 eV."]}, "run_times": {"this_property": ["Our DFT code, r²SCAN single point with density of states, 2 runs (16 atoms, 75 k-points, 405-point k-mesh for the density of states): 46 to 63 s each on 16 vCPUs (AMD EPYC).", "Of these, the runs added for the analysis of the shells (methods run: r²SCAN) used 12 vCPU-minutes.", "Of these, the runs added for the analysis of the Fermi level (methods run: r²SCAN) used 17 vCPU-minutes.", "A calculation may also rest on runs that weren't added for it."]}}